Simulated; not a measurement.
{"material": "A free film of monoclinic (P2₁/c) ZrO2 with (-111) faces, 6 layers of cations thick, at its crystal's own lattice, bare, doped with 1 × (1 Ca for Zr and 1 O vacancy) in the cell", "series": ["A free film of monoclinic (P2₁/c) ZrO2 with (-111) faces, 6 layers of cations thick, at its crystal's own lattice, bare, doped with 1 × (a dopant's neutral group) in the cell. What changes is the dopant.", "A free film of a compound in the phase monoclinic (P2₁/c) with (-111) faces, 6 layers of cations thick, at its crystal's own lattice, bare, doped with 1 × (1 Ca for the host's cation and 1 O vacancy) in the cell. What changes is the compound.", "A free film of ZrO2, 6 layers of cations thick, with 4 in each, at its crystal's own lattice, doped with 1 × (1 Ca for Zr and 1 O vacancy) in the cell. What changes is the phase and its face."], "method": "Plane-wave PAW DFT in VASP 6.6.1, with static nuclei and a 600 eV cutoff, on a neutral periodic film of Zr23CaO47 with 14 Å of vacuum and a dipole correction. It was cut from the crystal's r²SCAN+rVV10 structure (indexed on a cell of 5.130, 5.234 and 5.291 Å at 90.0°, 99.1° and 90.0°), with a face of 6.760 × 7.328 Å at 63.6°. Energies are on a 1×2 k-mesh that is shifted off Γ. Levels are on a 2×2 one with Γ, which can miss a band's edge, and so are HSE06's energies, as differences from r²SCAN+rVV10's. One-shot HSE06 is HSE06's energy and levels on r²SCAN+rVV10's orbitals, without self-consistency. There is no vibrational energy, substrate or electrode. The cell has 24 cation sites, 4 in each layer, so the dopants aren't dilute. At each depth the learned potential PET-MAD, with an electrostatic term of ours, searched their sites and surroundings, from the undoped film's r²SCAN+rVV10 structure. The dopants stay in the named layers of cations, or for an anion beside them, and anything that only balances their charge may lie about a layer further. The middle is only 2 layers under a face's, so it isn't the bulk. It is both central layers, which dopants may share, so the sign of the vacuum's step there can depend on which the search took. r²SCAN+rVV10 relaxed the lowest few, with every atom free and steps from PET-MAD, and the other functionals' values are single points on the lowest that keeps the phase, or failing that the lowest. For the solution energy the undoped film takes up 1 cation of rock-salt CaO and gives off 1 cation of monoclinic ZrO2. By our own mark, a doped film keeps its phase if the bonds of the half of its cations that lie furthest from the dopants are, as vectors, within 0.16 Å of the undoped film's on average.", "known_errors": ["r²SCAN+rVV10's segregation energies, against 4 estimated from annealed surfaces (Y in ZrO2 and Al2O3, Ca in MgO and Mg in Al2O3): 143% off on average (our mark is 50%), and 3 are too large in size; 4 of 4 have the right sign. This missed our marks. Their trends across dopants, and the solution energies, are unchecked.", "The crystals' ionisation energies in HSE06, one-shot or self-consistent, against 9 from photoemission on oxides and GaN: 7% off on average (our mark is 10%), and 3 are too large in size; the changes between them are 71% off (mark 50%), and 24 of 27 go the right way. This missed our marks.", "A search with twice the effort, from another seed, found a lower form, by over 0.05 eV a cell, in 3 of 35 of the dopants' depths that keep their phase. The largest gain was 1.05 eV a cell, or 70% of their mean solution energy.", "In PBEsol, Quantum ESPRESSO's energies for each area differ from VASP's by 1.1% on average, in 82 of our bare films.", "On average over the 319 of our bare ZrO2 films that had both, one-shot HSE06 differs from self-consistent HSE06 by 0.2% in the energy for each area, +0.05 eV (+0.6%) in the ionisation energy and +0.12 eV (+2.4%) in the gap.", "A dopant's own empty level may be further off. One-shot gaps are wider than self-consistent ones by 10% in TiO2, 32% in CeO2, and within 5% of them in our other compounds that had both.", "A doped film often has several nearly tied forms, and which is lowest can change the vacuum's step by 1 eV, or as much as its whole size."], "doubts": ["Some of these results are doubtful; see the notes after them."], "thickness_at_the_crystal's_density_nm": 1.9, "segregation_energy_eV_per_Ca": {"about": "The film's energy with the dopants there, over that with them in its middle.", "in the top layer": {"r²SCAN+rVV10": -2.061, "r²SCAN": -1.966, "PBEsol": -1.933, "LDA": -2.066, "one-shot HSE06": -1.981, "methods_agree_on_the_sign": "yes"}, "in the second layer": {"r²SCAN+rVV10": -1.023, "r²SCAN": -0.935, "PBEsol": -0.931, "LDA": -1.115, "one-shot HSE06": -0.947, "methods_agree_on_the_sign": "yes"}}, "about_the_edges": "Against the vacuum beside each face. The film's own edges are its last filled and first empty levels, wherever in the film they lie.", "the_undoped_film's_own_edges_eV": {"r²SCAN+rVV10": {"top": {"ionisation_energy": 6.85, "electron_affinity": 2.96}, "bottom": {"ionisation_energy": 6.85, "electron_affinity": 2.95}, "gap": 3.89}, "one-shot HSE06": {"top": {"ionisation_energy": 7.6, "electron_affinity": 2.52}, "bottom": {"ionisation_energy": 7.59, "electron_affinity": 2.52}, "gap": 5.08}}, "about_the_sites": "Coordinations are Hoppe's effective ones, with their weighted bond lengths, and charges are Bader's. A vacancy's place is the undoped film's O site that is left over when the others are paired with the doped film's anions. Those often move so that two or more sites share the vacancy, and another of them, a few Å away, could then as well have been given.", "with_the_dopants": {"in the top layer": {"search": "PET-MAD relaxed 575 starts, of which 0 left the phase, and r²SCAN+rVV10 relaxed 2. Of PET-MAD's starts, 3 came from the forms that like dopants or hosts take. The others ended +0.25 eV from this one.", "r²SCAN+rVV10_change_in_the_bonds_far_from_them_A": 0.01, "that_change_in_each_layer_from_the_top_A": [0.41, 0.08, 0.02, 0.01, 0.0, 0.0], "solution_energy_eV_per_Ca": {"r²SCAN+rVV10": -0.557, "r²SCAN": -0.563, "PBEsol": -0.585, "LDA": -0.595, "one-shot HSE06": -0.645, "methods_agree_on_the_sign": "yes"}, "change_from_the_undoped_film_in_the_top's_vacuum_over_the_bottom's_eV": {"r²SCAN+rVV10": -0.83, "r²SCAN": -0.84, "PBEsol": -0.81, "LDA": -0.81}, "the_film's_own_edges_eV": {"r²SCAN+rVV10": {"top": {"ionisation_energy": 6.01, "electron_affinity": 2.12}, "bottom": {"ionisation_energy": 6.85, "electron_affinity": 2.95}, "gap": 3.89}, "one-shot HSE06": {"top": {"ionisation_energy": 6.76, "electron_affinity": 1.68}, "bottom": {"ionisation_energy": 7.59, "electron_affinity": 2.51}, "gap": 5.08}}, "r²SCAN+rVV10_sites": [{"what": "Ca", "depth_under_the_top_layer_A": -0.44, "coordination": 4.9, "bond_A": 2.307, "bader_charge_e": 1.61}, {"what": "O vacancy", "depth_under_the_top_layer_A": -1.24, "distances_to_those_before_A": [2.09]}]}, "in the second layer": {"search": "PET-MAD relaxed 687 starts, of which 0 left the phase, and r²SCAN+rVV10 relaxed 6. Of PET-MAD's starts, 8 came from the forms that like dopants or hosts take. The others ended +0.46, +0.65, +0.68, +0.68 and +0.81 eV from this one.", "r²SCAN+rVV10_change_in_the_bonds_far_from_them_A": 0.06, "that_change_in_each_layer_from_the_top_A": [0.82, 0.38, 0.16, 0.09, 0.05, 0.04], "solution_energy_eV_per_Ca": {"r²SCAN+rVV10": 0.481, "r²SCAN": 0.468, "PBEsol": 0.417, "LDA": 0.357, "one-shot HSE06": 0.389, "methods_agree_on_the_sign": "yes"}, "change_from_the_undoped_film_in_the_top's_vacuum_over_the_bottom's_eV": {"r²SCAN+rVV10": -0.67, "r²SCAN": -0.67, "PBEsol": -0.63, "LDA": -0.63}, "the_film's_own_edges_eV": {"r²SCAN+rVV10": {"top": {"ionisation_energy": 6.17, "electron_affinity": 2.36}, "bottom": {"ionisation_energy": 6.84, "electron_affinity": 3.03}, "gap": 3.81}, "one-shot HSE06": {"top": {"ionisation_energy": 6.92, "electron_affinity": 1.89}, "bottom": {"ionisation_energy": 7.59, "electron_affinity": 2.56}, "gap": 5.03}}, "r²SCAN+rVV10_sites": [{"what": "Ca", "depth_under_the_top_layer_A": 2.84, "coordination": 6.8, "bond_A": 2.328, "bader_charge_e": 1.58}, {"what": "O vacancy", "depth_under_the_top_layer_A": -0.48, "distances_to_those_before_A": [4.85]}]}, "in the middle": {"search": "PET-MAD relaxed 577 starts, of which 9 left the phase, and r²SCAN+rVV10 relaxed 3. Of PET-MAD's starts, 5 came from the forms that like dopants or hosts take. The others ended +0.06 and +0.08 eV from this one.", "r²SCAN+rVV10_change_in_the_bonds_far_from_them_A": 0.05, "that_change_in_each_layer_from_the_top_A": [0.12, 0.17, 0.46, 0.09, 0.02, 0.02], "solution_energy_eV_per_Ca": {"r²SCAN+rVV10": 1.504, "r²SCAN": 1.403, "PBEsol": 1.348, "LDA": 1.471, "one-shot HSE06": 1.336, "methods_agree_on_the_sign": "yes"}, "change_from_the_undoped_film_in_the_top's_vacuum_over_the_bottom's_eV": {"r²SCAN+rVV10": -0.09, "r²SCAN": -0.09, "PBEsol": -0.07, "LDA": -0.08}, "the_film's_own_edges_eV": {"r²SCAN+rVV10": {"top": {"ionisation_energy": 6.77, "electron_affinity": 3.26}, "bottom": {"ionisation_energy": 6.86, "electron_affinity": 3.35}, "gap": 3.51}, "one-shot HSE06": {"top": {"ionisation_energy": 7.52, "electron_affinity": 2.81}, "bottom": {"ionisation_energy": 7.61, "electron_affinity": 2.89}, "gap": 4.71}}, "r²SCAN+rVV10_sites": [{"what": "Ca", "depth_under_the_top_layer_A": 6.5, "coordination": 5.9, "bond_A": 2.291, "bader_charge_e": 1.58}, {"what": "O vacancy", "depth_under_the_top_layer_A": 6.14, "distances_to_those_before_A": [1.98]}]}}, "r²SCAN+rVV10_structure_with_the_dopants_in_the_top_layer": {"cell_A": [[6.76, 0.0, 0.0], [3.255, 6.566, 0.0], [0.0, 0.0, 31.9]], "fractional_positions": {"O": "0.8006 0.0098 0.7806; 0.3775 0.4807 0.7798; 0.0668 0.1889 0.7709; 0.7890 0.5624 0.7648; 0.4766 0.1791 0.7299; 0.0314 0.6994 0.7245; 0.4289 0.8169 0.7176; 0.7735 0.2621 0.6968; 0.1340 0.3648 0.6829; 0.7030 0.8930 0.6738; 0.3779 0.5354 0.6599; 0.1033 0.9148 0.6516; 0.7841 0.5602 0.6344; 0.3414 0.0838 0.6285; 0.7078 0.2004 0.6168; 0.0817 0.6146 0.5941; 0.4400 0.7356 0.5829; 0.0005 0.2577 0.5773; 0.6827 0.9059 0.5624; 0.4061 0.2813 0.5501; 0.0876 0.9293 0.5348; 0.6486 0.4505 0.5287; 0.0041 0.5741 0.5168; 0.3876 0.9800 0.4958; 0.7446 0.1026 0.4837; 0.3047 0.6254 0.4776; 0.9864 0.2732 0.4630; 0.7094 0.6480 0.4498; 0.3923 0.2962 0.4358; 0.9517 0.8185 0.4294; 0.3091 0.9427 0.4175; 0.6890 0.3492 0.3960; 0.0515 0.4681 0.3846; 0.6077 0.9948 0.3783; 0.2935 0.6392 0.3644; 0.0143 0.0174 0.3509; 0.7010 0.6647 0.3364; 0.2558 0.1882 0.3295; 0.6146 0.2999 0.3174; 0.0044 0.7132 0.2976; 0.3562 0.8430 0.2866; 0.9107 0.3670 0.2805; 0.5873 0.0113 0.2558; 0.3190 0.3739 0.2477; 0.0203 0.0410 0.2361; 0.5542 0.5522 0.2331; 0.9323 0.6842 0.2194", "Ca": "0.1854 0.8438 0.7682", "Zr": "0.7089 0.3024 0.7592; 0.1572 0.3962 0.7498; 0.7009 0.8500 0.7400; 0.4962 0.2273 0.6655; 0.0253 0.6729 0.6566; 0.4574 0.7767 0.6548; 0.9810 0.2233 0.6447; 0.7998 0.5957 0.5668; 0.3272 0.0414 0.5586; 0.7621 0.1438 0.5533; 0.2873 0.5920 0.5448; 0.1065 0.9626 0.4671; 0.6312 0.4094 0.4592; 0.0651 0.5120 0.4543; 0.5898 0.9587 0.4458; 0.4097 0.3301 0.3686; 0.9351 0.7789 0.3601; 0.3749 0.8740 0.3539; 0.8929 0.3302 0.3467; 0.2336 0.1463 0.2643; 0.7234 0.6966 0.2642; 0.6743 0.2544 0.2556; 0.1875 0.6979 0.2470"}}, "notes_on_the_results": {"doubts": ["With the dopants in the second layer, the O vacancy has ended at or partly at the top face, so the values there include its own segregation."]}, "run_times": ["a crystal's r²SCAN+rVV10 relaxation in VASP, with steps from PET-MAD (12 atoms): 274 s on 16 vCPUs (AMD EPYC).", "a search of the faces with the learned potential PET-MAD, 2 runs (72 atoms): 107 to 313 s each on 16 vCPUs (Intel Xeon).", "a film's r²SCAN+rVV10 relaxation in VASP, with steps from PET-MAD, 12 runs (71 to 72 atoms): 812 to 1,848 s each on 16 vCPUs (AMD EPYC, Intel Xeon).", "a search of the dopants' sites with the learned potential PET-MAD, 12 runs (71 atoms): 175 to 397 s each on 32 vCPUs (AMD EPYC, Intel Xeon).", "a search of the dopants' sites with the learned potential PET-MAD, 4 runs (71 atoms): 32 to 91 s each on 8 vCPUs (AMD EPYC, Intel Xeon).", "a film's single points in VASP, in r²SCAN+rVV10, r²SCAN, PBEsol and the LDA, with Bader's charges by critic2, 4 runs (71 to 72 atoms): 1,437 to 1,917 s each on 16 vCPUs (AMD EPYC, Intel Xeon).", "a film's one-shot HSE06 single point in VASP, after one in r²SCAN+rVV10, 4 runs (71 to 72 atoms): 1,086 to 1,336 s each on 32 vCPUs (AMD EPYC, Intel Xeon).", "a crystal's single points in VASP, in r²SCAN+rVV10, r²SCAN, PBEsol and the LDA, with Bader's charges by critic2, 2 runs (2 to 12 atoms): 56 to 253 s each on 8 vCPUs (AMD EPYC).", "a crystal's one-shot HSE06 single point in VASP, after one in r²SCAN+rVV10, 3 runs (2 to 12 atoms): 34 to 276 s each on 8 vCPUs (AMD EPYC).", "a crystal's r²SCAN+rVV10 relaxation in VASP, with steps from PET-MAD (2 atoms): 96 s on 8 vCPUs (AMD EPYC).", "a crystal's single points in VASP, in r²SCAN+rVV10, r²SCAN, PBEsol and the LDA, with Bader's charges by critic2 (12 atoms): 179 s on 16 vCPUs (AMD EPYC)."]}